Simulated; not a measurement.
{"formula": "CaGeO3", "space_group": "Pnma", "property": "the elastic constants, and the bulk, shear and Young's moduli", "method": {"name": "small strains, starting from the crystal as relaxed in revTPSS", "program": "VASP 6.6.1", "run_in": "revTPSS", "as_run": ["VASP strained the relaxed crystal, in revTPSS."], "in_general": "The cell is strained slightly along each independent direction, its atoms are relaxed, and the elastic constants are read from the stresses, in the ground state's own method and magnetic order. The moduli are Hill's means for a dense polycrystal at 0 K. They say how a perfect crystal gives at first, and nothing of when it yields or breaks. Our DFT code, VASP or ABINIT gives the forces and stresses, and our own scripts fit the constants to them. Outside our DFT code they also relax the atoms, and they correct VASP's stress for its cutoff."}, "notes": ["VASP strained the relaxed crystal, in revTPSS."], "structure": {"cell": {"a": 5.318, "b": 7.492, "c": 5.29}, "sites": [["Ca", "4c", 0.0374, 0.25, 0.4924], ["Ge", "4a", 0, 0, 0], ["O", "4c", 0.487, 0.25, 0.5702], ["O", "8d", 0.2126, 0.5365, 0.7117]], "relaxed_in": "revTPSS", "starting_structure": "a calculated one from the Materials Project"}, "values": {"bulk_modulus_in_GPa": 185, "shear_modulus_in_GPa": 108, "Young's_modulus_in_GPa": 272}, "notes_on_the_results": {"notes": ["Elastic constants in GPa (atoms relaxed under strains of about 1%, x along a and y in the plane of a and b): C₁₁ = 314, C₁₂ = 114, C₁₃ = 112, C₂₂ = 317, C₂₃ = 132, C₃₃ = 317, C₄₄ = 121, C₅₅ = 94.5, C₆₆ = 136.", "A polycrystal, by Hill's mean: bulk modulus 185 GPa, shear modulus 108 GPa, Young's modulus 272 GPa, Poisson's ratio 0.25."]}, "run_times": {"this_calculation": ["The learned potential PET-OMat, finite-difference Hessian to precondition DFT's relaxation, 7 runs (20 atoms): 11 to 15 s each on 4 vCPUs (AMD EPYC), summing to 96 s.", "VASP, revTPSS relaxation in a fixed cell for the elastic constants, 7 runs (20 atoms, 96 k-points): from 4.8 min (2 steps) to 11 min (3 steps) on 16 vCPUs (AMD EPYC), summing to 53 min.", "Together these used 14 vCPU-hours."]}}